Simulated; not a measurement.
{"formula": "Sr2TiRuO6", "space_group": "P4/mmm", "property": "orbital make-up of the electronic states", "method": {"name": "r²SCAN, with Löwdin's projections of the states", "program": "our DFT code", "known_error": "In our tests on 61 crystals, our DFT code and VASP agreed within 0.05 eV on a centre and 1 point on a share nine times in ten, but another choice of orbitals often changes a share by 10 to 60% of itself, and typically moves a centre by 0.1 eV, or by 0.3 for an early metal's d and 0.7 for a metal's p."}, "notes": ["Our DFT code projects the states on free atoms' orbitals, made orthogonal by Löwdin's method, and our own script averages over energy, so counts and shares are approximate.", "A shell's centre is the mean energy of the middle 80% of its filled states, over all its element's atoms, and its marks are the means around their 10% and 90% points. Its count includes its share of the bonds, so a formally empty shell has one too.", "What a shell has below the lowest energy that is counted, as in the 2s bands of N, O and F, is left out, so its count can be short.", "Energies are from the Fermi level, and states are counted down to −12 eV. A shell may have gaps between its marks, so its centre is a mean and needn't be a level. Weight in a distant band can pull a mark far out, and the centre too.", "Densities of states are of both spins, and are converged to about 5%, except beside narrow peaks and in dips. Those at the Fermi level are averaged over about 0.1 eV, so beside a steep edge they take in its tail.", "The rest of the states lies in shells that aren't named, such as most elements' outer s, or in no orbital, as between the atoms. Most metals' empty p shells aren't projected on, so their neighbours' counts and shares take in part of that weight.", "The empty d shell of Sr is projected on for the shares, and not for the counts.", "The d shell of Sr is wide enough to take in part of the neighbours' states, so its weight at the Fermi level can be too high.", "The remaining notes are on the crystal's structure and ground state.", "Without a U, r²SCAN can turn an insulating oxide or halide with moments into a metal.", "r²SCAN can give a metal moments that are too large, or that the real one lacks, and can choose the wrong order."], "caution": "The crystal's structure or ground state is in some doubt; see the notes after the results.", "values": {"filled_shells": {"Ti 3d": {"electrons_per_atom": 2.0, "centre_eV": -4.81, "lower_mark_eV": -6.1, "upper_mark_eV": -2.7}, "Ru 4d": {"electrons_per_atom": 5.9, "centre_eV": -4.17, "lower_mark_eV": -7.3, "upper_mark_eV": -0.5}, "O 2p": {"electrons_per_atom": 5.0, "centre_eV": -4.06, "lower_mark_eV": -6.4, "upper_mark_eV": -2.0}}, "states_at_the_fermi_level_per_eV_per_atom": 0.12, "mean_states_per_eV_per_atom_in_ranges_from_the_fermi_level": {"−1.5 to 0 eV": 0.23, "−0.3 to 0 eV": 0.16, "0 to 0.3 eV": 0.12, "0 to 1.5 eV": 0.18}, "shares_at_the_fermi_level_percent": {"Ru 4d": 64, "O 2p": 28, "Ti 3d": 3, "Sr 4d": 2, "the rest": 2}, "states_at_the_fermi_level_per_eV_per_atom_of_its_element": {"Sr 4d": 0.012, "Ti 3d": 0.04, "Ru 4d": 0.77, "O 2p": 0.056}}, "structure": {"cell": {"a": 3.915, "c": 7.854}, "sites": [["Sr", "2g", 0, 0, 0.2465], ["Ti", "1c", 0.5, 0.5, 0], ["Ru", "1d", 0.5, 0.5, 0.5], ["O", "2e", 0, 0.5, 0.5], ["O", "2f", 0, 0.5, 0], ["O", "2h", 0.5, 0.5, 0.2465]], "relaxed_in": "r²SCAN", "starting_structure": "a calculated one from the Materials Project"}, "ground_state": {"method": "r²SCAN", "program": "our DFT code", "energy_above_hull_meV_per_atom": 15, "magnetic_order": "ferromagnetic", "kind_of_order_is_decided_in_this_method": false}, "notes_on_the_results": {"notes": ["Within 1.5 eV of the Fermi level the density of states, per eV and atom and averaged over about 0.1 eV, is highest (0.34) at −0.50 eV. It stays above half of that from −1.08 to −0.18 eV. Within 1.5 eV of the Fermi level it is lowest (0.12) at +0.05 eV.", "The remaining notes are on the crystal's structure and ground state.", "The crystal lies 15 meV per atom above another structure of this formula, one from OQMD in space group Fm-3m.", "The magnetic order is undecided, since the lowest states are too close to rank with confidence.", "The Ru ions lie on a symmetry axis and, by a rough count from the net moment, may have their d level partly filled, and no run started from a Jahn–Teller distortion that alternates from ion to ion. So r²SCAN could have missed a gap that needs such a distortion, or an order of the orbitals or charges.", "The ground state leaves out spin–orbit coupling, which is strong on Ru, and can change or remove the moments, and with them the order and any gap."]}, "run_times": {"this_property": ["Our DFT code, r²SCAN single point with density of states, 2 runs (10 atoms, 405 k-points, 2,601-point k-mesh for the density of states, spin-polarised): 15 to 31 s each on 16 vCPUs.", "Of these, the runs added for the analysis of the shells (methods run: r²SCAN) used 8.3 vCPU-minutes.", "Of these, the runs added for the analysis of the Fermi level (methods run: r²SCAN) used 4.0 vCPU-minutes.", "A calculation may also rest on runs that weren't added for it."]}}